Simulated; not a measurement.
{"formula": "LaNi2Ge", "space_group": "R-3m", "property": "orbital make-up of the electronic states", "method": {"name": "r²SCAN, with Löwdin's projections of the states", "program": "our DFT code", "known_error": "In our tests on 61 crystals, our DFT code and VASP agreed within 0.05 eV on a centre and 1 point on a share nine times in ten, but another choice of orbitals often changes a share by 10 to 60% of itself, and typically moves a centre by 0.1 eV, or by 0.3 for an early metal's d and 0.7 for a metal's p."}, "notes": ["Our DFT code projects the states on free atoms' orbitals, made orthogonal by Löwdin's method, and our own script averages over energy, so counts and shares are approximate.", "A shell's centre is the mean energy of the middle 80% of its filled states, over all its element's atoms, and its marks are the means around their 10% and 90% points. Its count includes its share of the bonds, so a formally empty shell has one too.", "Energies are from the Fermi level, and states are counted down to −12 eV, or −17 for La 5d, Ge 4s and Ge 4p. A shell may have gaps between its marks, so its centre is a mean and needn't be a level. Weight in a distant band can pull a mark far out, and the centre too.", "Densities of states are of both spins, and are converged to about 5%, except beside narrow peaks and in dips. Those at the Fermi level are averaged over about 0.1 eV, so beside a steep edge they take in its tail.", "The rest of the states lies in shells that aren't named, such as most elements' outer s, or in no orbital, as between the atoms. Most metals' empty p shells aren't projected on, so their neighbours' counts and shares take in part of that weight.", "The d shell of La is wide enough to take in part of the neighbours' states, so its weight in the filled states and at the Fermi level can be too high.", "The f shell of La is empty in the free atom, so its count is mixed in from other states, and its weight in the filled states and at the Fermi level depends much on the projection."], "structure": {"cell": {"a": 4.082, "c": 14.972}, "sites": [["La", "3a", 0, 0, 0], ["Ni", "6c", 0, 0, 0.198], ["Ge", "3b", 0, 0, 0.5]], "relaxed_in": "r²SCAN", "starting_structure": "a calculated one from the Alexandria database"}, "values": {"filled_shells": {"La 5d": {"electrons_per_atom": 2.2, "centre_eV": -2.42, "lower_mark_eV": -6.6, "upper_mark_eV": -0.4}, "La 4f": {"electrons_per_atom": 0.2, "centre_eV": -1.72, "lower_mark_eV": -4.1, "upper_mark_eV": -0.3}, "Ni 3d": {"electrons_per_atom": 8.9, "centre_eV": -2.03, "lower_mark_eV": -3.5, "upper_mark_eV": -1.0}, "Ge 4s": {"electrons_per_atom": 1.4, "centre_eV": -9.53, "lower_mark_eV": -10.3, "upper_mark_eV": -6.3}, "Ge 4p": {"electrons_per_atom": 3.2, "centre_eV": -3.47, "lower_mark_eV": -5.5, "upper_mark_eV": -0.7}}, "states_at_the_fermi_level_per_eV_per_atom": 0.61, "mean_states_per_eV_per_atom_in_ranges_from_the_fermi_level": {"−1.5 to 0 eV": 1.23, "−0.3 to 0 eV": 0.62, "0 to 0.3 eV": 0.74, "0 to 1.5 eV": 0.69}, "shares_at_the_fermi_level_percent": {"Ni 3d": 43, "La 5d": 28, "Ge 4p": 16, "La 4f": 3, "Ge 4s": 1, "the rest": 10}, "states_at_the_fermi_level_per_eV_per_atom_of_its_element": {"La 5d": 0.67, "La 4f": 0.062, "Ni 3d": 0.52, "Ge 4s": 0.018, "Ge 4p": 0.38}}, "ground_state": {"method": "r²SCAN", "program": "our DFT code", "energy_above_hull_meV_per_atom": 27, "magnetic_order": "none"}, "notes_on_the_results": {"notes": ["Within 1.5 eV of the Fermi level the density of states, per eV and atom and averaged over about 0.1 eV, is highest (3.68) at −1.30 eV. It stays above half of that from −1.83 to −1.18 eV, which reaches beyond those 1.5 eV. Within 1.5 eV of the Fermi level it is lowest (0.42) at +0.80 eV."]}, "run_times": {"this_property": ["Our DFT code, r²SCAN single point with density of states (4 atoms, 10×10×10 k-mesh, 19×19×19 k-mesh for the density of states): 34 s on 4 vCPUs (AMD EPYC)."]}}